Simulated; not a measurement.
{"formula": "C24H40O2", "space_group": "P-1", "property": "spin–orbit splittings at the band edges", "method": {"name": "r²SCAN with spin–orbit coupling", "program": "dft", "known_error": "In our tests on 11 semiconductors with no atom heavier than tellurium, r²SCAN's split-off energies were typically 5% under the measured ones (in Carrier and Wei, arXiv:cond-mat/0403409), while its gaps are usually too narrow, and its spin splittings have had only one test against measurement (Sakano et al., arXiv:1205.3005)."}, "notes": ["The bands, and so the gap, were made self-consistent with spin–orbit coupling, with no atom moved.", "The crystal has an inversion, which with time reversal keeps every level twofold, so no band's spins are split.", "Coordinates of k are in the reciprocal axes of the conventional cell.", "The remaining notes are on the crystal's structure and ground state.", "In a crystal of molecules, the gap in r²SCAN+rVV10 was typically 35 to 45% narrower than by G₀W₀ in our tests."], "values": {"r²SCAN_gap_without_the_coupling_eV": 4.42, "r²SCAN_gap_with_the_coupling_eV": 4.42, "valence_top_at": "near k = (−0.5, 0.33, 0.33)", "conduction_bottom_at": "zone-boundary point k = (0.5, 0, −0.5)", "valence_spin_splitting_meV": 0, "valence_spin_splitting_coefficient_α_eV_Å": 0, "conduction_spin_splitting_meV": 0, "conduction_spin_splitting_coefficient_α_eV_Å": 0}, "structure": {"cell": {"a": 5.653, "b": 9.125, "c": 10.093, "alpha": 97.13, "beta": 96.29, "gamma": 100.02}, "sites": [["C", "2i", 0.0115, 0.2793, 0.1384], ["C", "2i", 0.0634, 0.5695, 0.8863], ["C", "2i", 0.0834, 0.8613, 0.3873], ["C", "2i", 0.1187, 0.4755, 0.7575], ["C", "2i", 0.1145, 0.6335, 0.2333], ["C", "2i", 0.1278, 0.2128, 0.0204], ["C", "2i", 0.1326, 0.5635, 0.1104], ["C", "2i", 0.2147, 0.8311, 0.8425], ["C", "2i", 0.199, 0.3002, 0.2644], ["C", "2i", 0.2551, 0.7646, 0.3303], ["C", "2i", 0.3871, 0.7047, 0.4475], ["C", "2i", 0.4409, 0.8604, 0.2616], ["H", "2i", 0.0134, 0.0919, 0.6919], ["H", "2i", -0.0005, 0.1802, 0.9284], ["H", "2i", 0.051, 0.204, 0.5621], ["H", "2i", 0.1351, 0.5314, 0.6682], ["H", "2i", 0.1351, 0.3472, 0.3557], ["H", "2i", 0.1674, 0.9397, 0.8284], ["H", "2i", 0.1861, 0.9549, 0.461], ["H", "2i", 0.1917, 0.1121, 0.0459], ["H", "2i", 0.2804, 0.4278, 0.7806], ["H", "2i", 0.2382, 0.1899, 0.2798], ["H", "2i", 0.2935, 0.7906, 0.754], ["H", "2i", 0.2838, 0.2921, 0.0005], ["H", "2i", 0.2584, 0.6337, 0.497], ["H", "2i", 0.3533, 0.8487, 0.9301], ["H", "2i", 0.3687, 0.3722, 0.2525], ["H", "2i", 0.3532, 0.9118, 0.1824], ["H", "2i", 0.439, 0.2067, 0.7842], ["H", "2i", 0.4853, 0.7982, 0.5228], ["H", "2i", 0.4477, 0.0491, 0.6647], ["H", "2i", 0.5165, 0.6377, 0.4124], ["O", "2i", 0.2507, 0.5967, 1.0046]], "relaxed_in": "r²SCAN+rVV10", "starting_structure": "a measured one from the Crystallography Open Database"}, "ground_state": {"method": "r²SCAN+rVV10", "program": "dft", "energy_above_hull_meV_per_atom": 135, "magnetic_order": "none"}, "notes_on_the_results": {"notes": ["Without the coupling, neither edge is a threefold level that lies clear of the other bands, so no split-off energy is given.", "The remaining notes are on the crystal's structure and ground state.", "Its volume ends 6% smaller than in the measured structure from which it began. The calculation leaves out thermal and zero-point expansion."]}, "run_times": {"this_property": ["r²SCAN single point, 2 runs (66 atoms): 8 s (20 k-points) and 17 s (84 k-points) on 16 vCPUs (AMD EPYC).", "r²SCAN single point with band energies, 2 runs (66 atoms, 20 k-points): 7 s (bands at 40 k-points) and 25 s (bands at 82 k-points) on 16 vCPUs (AMD EPYC).", "r²SCAN+SOC single point with band energies (66 atoms, 20 k-points, with a search for the band edges over many further k-points): 30 s on 16 vCPUs (AMD EPYC).", "Together these used 23 vCPU-minutes."]}}